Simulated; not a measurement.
{"formula": "Rb2KHoF6", "space_group": "P2_1/c", "property": "vacancy", "of": {"defect": "K vacancy", "charge": 0}, "method": {"name": "r²SCAN supercell, relaxed in a fixed cell", "program": "our DFT code", "known_error": "In 25 pure metals the vacancy's energy was 0.3 eV from the measured one on average and up to 1.1 eV off, and five vacancies other than O's in compounds with a gap were 0.2 to 1.1 eV too low; no alloy or metallic compound was checked, and of magnetic compounds only two oxides, whose O vacancies were 0.3 and 0.9 eV too high."}, "notes": ["It is in a supercell of 80 atoms that repeats every 12.9 Å.", "The 4f electrons of Ho are held in the core, so a vacancy's electrons or holes can't change their number here. If they do in the real crystal, the vacancy takes less energy.", "In the compound the chemical potential of K is at most its element's, and wherever it is lower, the vacancy costs less by as much.", "Only the neutral defect was calculated, though in a crystal with a gap a charged one may cost less.", "The remaining notes are on the crystal's structure and ground state.", "Ho is calculated as trivalent, with its 4f electrons held in the core, so their moment and levels are left out. Its PAW file is pslibrary's, regenerated with an added f projector that was set by agreement with VASP.", "The gap in r²SCAN is usually too narrow, but the 4f levels that are left out, above all Pr's and Tb's, can really lie inside a wide gap, and make the real one narrower still."], "caution": "Some of these results are doubtful; see the notes after them.", "values": {"formation_energy_with_its_atom_put_in_its_element_eV": 7.49, "the_same_with_no_atom_moved_eV": 7.74, "element_as": "bcc K (space group Im-3m)", "change_of_net_moment_without_4f_moments_muB": null}, "structure": {"cell": {"a": 6.458, "b": 6.621, "c": 11.185, "beta": 124.97}, "sites": [["Rb", "4e", 0.2357, 0.0447, 0.7485], ["K", "2a", 0, 0, 0], ["Ho", "2d", 0.5, 0, 0.5], ["F", "4e", 0.1911, 0.1859, 0.4591], ["F", "4e", 0.2656, 0.7356, 0.4471], ["F", "4e", 0.3628, 0.0358, 0.2743]], "relaxed_in": "r²SCAN", "starting_structure": "a calculated one from the Open Quantum Materials Database"}, "ground_state": {"method": "r²SCAN", "program": "our DFT code", "energy_above_hull_meV_per_atom": 0, "magnetic_order_without_4f_moments": "none"}, "notes_on_the_results": {"notes": ["Relaxing moves the nearest atoms: 6 F by 0.09 Å outwards on average.", "It has a moment of 0.39 μB. This cell's electrons don't divide between the spins in whole numbers, as a lone defect's would, so its moment is unsure. The crystal's gap in r²SCAN is 7.33 eV, and the vacancy leaves 1.0 holes in the valence band or near it.", "Many real oxides, nitrides and halides trap a hole on one or two anions beside a cation's vacancy, and a functional without exact exchange tends to spread it. So such a vacancy's empty levels may lie much deeper in the gap, and nothing here shows that it is a shallow acceptor.", "A learned potential (PET-OMat) gave DFT its first guess, and found no other low minimum by pushing the atoms around this vacancy. From the undistorted crystal, DFT reached the same energy."]}, "run_times": {"this_property": ["The learned potential PET-OMat, relaxations of a supercell with a vacancy (79 atoms, 1 defect position): 63 s on 16 vCPUs (AMD EPYC).", "Our DFT code, r²SCAN relaxation in a fixed cell, 5 runs (4 k-points): from 26 s (79 atoms, 4 steps) to 46 s (79 atoms, spin-polarised, 3 steps) on 16 vCPUs (AMD EPYC), summing to 2.9 min.", "Our DFT code, r²SCAN single point, 6 runs (79 atoms, spin-polarised): from 24 s (4 k-points) to 57 s (12 k-points) on 16 vCPUs (AMD EPYC), summing to 4.2 min.", "Our DFT code, r²SCAN single point, 2 runs (20 atoms): 14 s (16 k-points) and 22 s (48 k-points) on 4 vCPUs (AMD EPYC).", "Together these used 2.2 vCPU-hours.", "Its runs, timed or not, include those on the perfect crystal, but not any shared ones behind its element's energy."]}}